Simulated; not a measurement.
{"formula": "CsTi2(PO3F)2(PO4)F2", "space_group": "P2/c", "property": "lattice thermal conductivity", "of": {"temperature_K": 300}, "method": {"name": "harmonic phonons by finite displacements in r²SCAN", "program": "Our DFT code for the forces and phonopy 4.13 for the interpolation, with our own scripts for the force constants and sums", "known_error": "In our tests of r²SCAN, 11 of 136 crystals with a measured structure had an imaginary mode, and in 7 crystals whose lowest mode was at 20i to 73i cm⁻¹, VASP's lay within 9 cm⁻¹ of it."}, "notes": ["Wavevectors q are in the reciprocal axes of the conventional cell.", "The remaining notes are on the crystal's structure and ground state.", "In a wide-gap oxide of Ti, V, Nb, Ta, Mo or W, the gap in r²SCAN is typically 0 to 15% below the measured edge of absorption, by our tests."], "values": {"conductivity_W_per_m_K": null}, "structure": {"cell": {"a": 8.579, "b": 8.425, "c": 8.795, "beta": 93.87}, "sites": [["Cs", "2e", 0, 0.1001, 0.25], ["Ti", "4g", 0.3403, 0.2451, 0.9618], ["P", "2f", 0.5, 0.0404, 0.25], ["P", "4g", 0.3057, 0.3929, 0.5996], ["O", "4g", 0.2702, 0.4345, 0.0654], ["O", "4g", 0.3068, 0.3586, 0.7677], ["O", "4g", 0.4073, 0.0616, 0.8556], ["O", "4g", 0.3818, 0.1435, 0.1561], ["O", "4g", 0.4434, 0.3284, 0.5218], ["F", "4g", 0.1404, 0.1682, 0.9486], ["F", "4g", 0.1623, 0.3001, 0.5257]], "relaxed_in": "r²SCAN", "starting_structure": "a calculated one from the Materials Project"}, "ground_state": {"method": "r²SCAN", "program": "our DFT code", "energy_above_hull_meV_per_atom": 0, "magnetic_order": "none"}, "notes_on_the_results": {"notes": ["No conductivity was calculated, since the Boltzmann equation needs every phonon to be real.", "There are imaginary modes at 3 of the 8 wavevectors that were calculated. The lowest calculated mode is 21i cm⁻¹ at q = (1/2, 0, 0). It has 51% of its kinetic energy on O, 29% on F and 12% on Cs. So the crystal would probably distort at 0 K, unless zero-point motion prevents it. Heat can make such a structure stable, which harmonic phonons can't show."]}, "run_times": {"this_property": ["Our DFT code, r²SCAN single point, 276 runs: from 12 s (40 atoms, 32 k-points) to 2.8 min (80 atoms, 16 k-points) on 16 vCPUs, summing to 3.9 h.", "Our DFT code, r²SCAN DFPT permittivity and Born charges with their ground state (40 atoms, 3×3×3 k-mesh, further k-points of its own for the field's response): 25 s on 16 vCPUs (AMD EPYC).", "phonopy, phonon spectrum and thermal properties from given force constants (40 atoms): 33 s on 4 vCPUs (Intel Xeon).", "phonopy, phonon density of states from given force constants (40 atoms): 4 s on 4 vCPUs (Intel Xeon).", "Together these used 63 vCPU-hours."]}}